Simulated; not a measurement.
{"film": "amorphous Nb₂O₅", "guest": "Ca", "method": "Plane-wave PAW DFT in our DFT code, at Γ, in fixed periodic cells with one added atom of the guest. Many starts were proposed by a learned potential, and r²SCAN found every structure here, with a cutoff of 330 eV, coarse grids and a held total spin. Energies are single points at those structures, with a free spin and the program's search for lower electronic states, in r²SCAN, r²SCAN+rVV10 and PBEsol at 570 eV, and in HSE06 and DD-PBE0 at 510 eV. (The cutoffs are smooth, and the program's warnings quote their upper ends, 10% higher.) Another method may prefer another site, spin or path than r²SCAN's. DD-PBE0 is PBE0 with 1/ε∞ of exact exchange, here 0.21. A full shell with a wide gap was tested for a magnetic state only in r²SCAN. There is no spin–orbit coupling, and no thermal or zero-point term. A cell's highest filled and lowest empty Kohn–Sham levels are given where they lie at the guest, shifted for its images, which can put them outside the gap.", "cells": "The film is modelled by 6 periodic cells, with no surface, which were chosen from 8 for a low energy and a wide gap. First the learned potential PET-MAD-S 1.6 quenched them from the melt at a median rate of about 60 K/ps, with springs to keep hot anions from pairing. r²SCAN, in an earlier build of our DFT code, then aged each by keeping whichever of over 100 local disturbances lowered it, and r²SCAN+rVV10 relaxed it to zero stress. This record uses 2 of them.", "check_against_measurements": "We found no measured energy of solution or charge level to check these against. Ten ions' bonds in silica, two silicate glasses and As₂Se₃ were a mean of 3.7% from those in X-ray absorption, and mostly too long, which missed our mark of 3%. The measured ions have compensating charges nearby, which these lack, and six are in a glass of another composition.", "known_errors": "Cells scatter by a median 0.14 eV, and in 10 trials another seed's first search moved the stablest energy by a mean of 0.15 eV (each about 6% of a typical one), and at worst by 0.65 eV. In cells four times as large, 9 energies at charge +1 moved by a mean of 0.02 eV (about 1%), 16 at +2 by 0.10 eV (2%), and 10 at higher charges by 0.25 eV (5%), and at worst by 0.53 eV. About a tenth of charged sites have a potential that is centred away from the guest, and can be further off. VASP's r²SCAN, at the same structures, differed from 21 energies of solution by a mean of 0.04 eV (1.5%). A search twice as hard found a site over 0.1 eV lower for 16 of 81 charges, and ended that much higher for 3. Real films have rarer and deeper sites, and other defects, than a few small cells do, and their density may differ.", "film_alone": {"atoms_in_a_cell": {"Nb": 30, "O": 75}, "density_g_per_cm3": 4.68, "r²SCAN_permittivity_at_Γ_as_a_median_of_three_cells": {"static": 28.26, "optical": 4.8}, "gap_at_Γ_eV": {"r²SCAN": 3.12, "r²SCAN+rVV10": 3.12, "PBEsol": 2.72, "HSE06": 4.12, "DD-PBE0": 4.53}}, "definitions": "An energy of solution is that of moving one atom from its own crystal (fcc Ca, relaxed in each semilocal method on a dense mesh), or from the vacuum, to the lowest site found in a cell. Any electrons go to or from the middle of that method's gap. A real contact sets another Fermi level, and each eV higher adds the charge × 1 eV, so a negative energy needn't mean that the metal dissolves. A charge is the whole cell's, and needn't be the guest's oxidation state. Its images are corrected by Kumagai and Oba's scheme. Charges from 0 to +2 were tried. A learned potential relaxed over 100 starts in a cell, in its voids and its bonds, and at each charge r²SCAN relaxed the lowest few and some others. In cell 1 r²SCAN also started from low sites found there for Au, Ru and Rh. In cell 2 r²SCAN also started from low sites found there for W, Mo and Mn. The guest replaces no atom, so a slow reaction with the film could end lower. A charge has values only if r²SCAN leaves no loose electron, hole or spin in the film in at least half of the cells, though the film's own bonds may take up or give a pair of electrons. A level under 0 or over the gap lies in a band. Two of the film's atoms count as bonded up to 0.33 Å over their covalent radii's sum, unless both are Si, Ge, B or P and they share two or more N, O or C neighbours. A bond is listed as broken or made only if their distance also changes by over 0.5 Å, and a metal's contacts with metals, Si or Ge aren't listed.", "stablest_charge_at_mid-gap": {"r²SCAN": "+2", "r²SCAN+rVV10": "+2", "PBEsol": "+2", "HSE06": "+2", "DD-PBE0": "+2"}, "its_mean_energy_of_solution_eV": {"from_its_crystal": {"r²SCAN": -6.92, "r²SCAN+rVV10": -7.11, "PBEsol": -6.4}, "from_the_free_atom": {"r²SCAN": -9.02, "r²SCAN+rVV10": -9.35, "PBEsol": -8.51, "HSE06": -8.78, "DD-PBE0": -8.7}}, "methods_agree_on": {"the_sign_from_its_crystal": true, "the_sign_from_the_free_atom": true}, "by_charge": {"+2": {"mean_from_its_crystal_eV": {"r²SCAN": -6.92, "r²SCAN+rVV10": -7.11, "PBEsol": -6.4}, "mean_from_the_free_atom_eV": {"r²SCAN": -9.02, "r²SCAN+rVV10": -9.35, "PBEsol": -8.51, "HSE06": -8.78, "DD-PBE0": -8.7}, "r²SCAN_lowest_sites": {"cell 1": {"from_its_crystal_eV": -7.02, "charge_correction_in_that_eV": 0.38, "film's_bonds_changed": {"broken": {"Nb–O": 2}}, "neighbours_Å": "O 2.30, O 2.35, O 2.37, O 2.54, O 2.54, O 2.63", "guest's_Bader_charge_e": 1.69, "cell's_moment_μB": 0, "atoms_within_3.6_Å_of_the_guest_xyz": "O 1.17 1.91 -0.55; O -0.90 -1.66 1.41; O 1.85 -0.64 -1.34; O -0.08 0.60 2.46; O -0.21 -2.27 -1.11; O -2.28 0.80 1.04; O -0.32 1.13 -2.84; Nb -1.68 -0.56 2.76; Nb -1.04 -3.30 0.34; Nb 0.44 2.71 -2.13; Nb 1.26 -2.24 -2.35; O 2.37 -1.31 2.27; O -0.65 3.09 1.61; O -1.22 3.15 -1.20"}, "cell 2": {"from_its_crystal_eV": -6.81, "charge_correction_in_that_eV": 0.33, "film's_bonds_changed": {"broken": {"Nb–O": 7}, "made": {"Nb–O": 5}}, "neighbours_Å": "O 2.29, O 2.37, O 2.38, O 2.40, O 2.48, O 2.52, O 2.90", "guest's_Bader_charge_e": 1.66, "cell's_moment_μB": 0, "atoms_within_3.6_Å_of_the_guest_xyz": "O -1.00 1.29 1.61; O -1.57 -0.61 -1.67; O 0.80 0.45 -2.20; O -1.19 -1.22 1.69; O 0.84 -2.24 0.63; O -0.45 2.40 -0.62; O 1.66 2.10 1.13; Nb -0.18 3.06 1.31; Nb -1.43 0.16 3.14; Nb -0.21 -0.83 -3.38"}}}}, "charges_with_no_value": {"0": "In r²SCAN an electron lies in the film, away from the guest, in most or all of the cells.", "+1": "In r²SCAN an electron lies in the film, away from the guest, in most or all of the cells."}, "run_times": ["the guest's starting places, by geometry alone, 2 runs: 5 to 13 s each on 4 vCPUs (AMD EPYC 9755).", "relaxations with a learned potential, and not DFT, 12 runs (106 atoms): 3 to 17 s each on one shared H100.", "relaxations at each charge, in r²SCAN at the searches' cutoff, in our DFT code, 2 runs (106 atoms): 45 to 46 s each on one H100.", "relaxations at each charge, in r²SCAN at the searches' cutoff, in our DFT code, 3 runs (106 atoms): 2 to 778 s each on 4 vCPUs (AMD EPYC 9755).", "single points in r²SCAN, then r²SCAN+rVV10, then PBEsol, with the search for lower states, in our DFT code, 4 runs (105 to 106 atoms): 90 to 174 s each on 8 vCPUs (AMD EPYC, AMD EPYC 9755, Intel Xeon).", "single points in HSE06, then DD-PBE0, with the search for lower states, in our DFT code, 2 runs (105 atoms): 14 to 19 s each on one H200.", "relaxations of the film with the guest taken out, in r²SCAN at the searches' cutoff, in our DFT code, 2 runs (105 atoms): 80 to 95 s each on 4 vCPUs (AMD EPYC 9755).", "single points in HSE06, then DD-PBE0, with the search for lower states, in our DFT code, 2 runs (106 atoms): 22 to 23 s each on one H100.", "single points in r²SCAN, with the search for lower states, in our DFT code (105 atoms): 79 s on 8 vCPUs (AMD EPYC 9755).", "the free atom in r²SCAN, in our DFT code (1 atoms): 54 s on 8 vCPUs (AMD EPYC).", "the free atom in r²SCAN+rVV10, in our DFT code (1 atoms): 56 s on 8 vCPUs (AMD EPYC).", "the free atom in PBEsol, in our DFT code (1 atoms): 7 s on 8 vCPUs (AMD EPYC).", "the free atom in HSE06, in our DFT code (1 atoms): 33 s on 8 vCPUs (AMD EPYC).", "the free atom in DD-PBE0, in our DFT code (1 atoms): 76 s on 8 vCPUs (AMD EPYC 9755).", "the guest's own crystal, relaxed in r²SCAN, in our DFT code (1 atoms): 35 s on 8 vCPUs (AMD EPYC).", "the guest's own crystal, relaxed in r²SCAN+rVV10, in our DFT code (1 atoms): 47 s on 8 vCPUs (AMD EPYC).", "the guest's own crystal, relaxed in PBEsol, in our DFT code (1 atoms): 14 s on 8 vCPUs (AMD EPYC)."]}